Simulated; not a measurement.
{"material": "amorphous Hf₀.₈Ga₀.₂O₁.₉ on InAlAs₂", "family": "amorphous insulators on silicon, germanium and other cubic channels", "design": {"channel": "InAlAs2", "host": "Hf", "guest": "Ga", "share": 0.2, "nitrogen": 0}, "what": "one cell of amorphous Hf₀.₈Ga₀.₂O₁.₉", "formula": "Ga8Hf32O76", "method": "Quenched from the melt with the learned potential PET-MAD, which also gave the vibrations, and relaxed with its cell in r²SCAN (our DFT code). The gap with vibrations is from one snapshot, so its difference from the gap at rest is noisy. A gap is at Γ. It passes over one filled level for every 20 anions, and up to as many empty ones that are spread over fewer than ten atoms. The optical permittivity is from r²SCAN in VASP.", "check_against_measurements": {"summary": "This method failed its check, against internal photoemission from one group on 12 channels and photoemission from seven groups on silicon. Between channels, a change in the insulator's conduction edge over the channel's valence edge was 0.68 eV off (root mean square), where 0.5 was allowed and predicting no change gives 0.70. A change of insulator was 0.69 eV off for electrons, against 0.64, and 0.87 for holes, against 0.92. Without silica, both were about twice as far off as predicting no change. Against internal photoemission, the conduction edges of insulators other than silica lay 0.5 eV too low on silicon, on average, and 0.5 eV too high on germanium. Barriers for holes were 0.7 eV too high on average, and Al₂O₃'s and HfO₂'s on silicon 0.9 to 2.3 eV too high. Nine of the alloy channels weren't compared, SiGe among them. The channel's gap, which the barrier for electrons subtracts, is unchecked, as are the density, the permittivity and the bonds.", "properties": {}}, "caveats": ["By our own rule, a cell is partly crystallised if its cations' strongest Bragg peak is over half a perfect crystal's. Glassy ones have 0.15 to 0.4 of it, and some lie between.", "The hybrid's gaps of these glasses can miss those of real films by about 2 eV either way. Silica's is 9.9 eV against a measured 8.9 (Afanas'ev and Stesmans, 2000)."], "quench_ps": 13.8, "partly_crystallised": false, "density_g_cm3": 8.235, "optical_permittivity_zz": 3.997, "gap_ev": {"r2scan": 4.21, "hse06": 5.302, "dielectric_dependent_pbe0": 6.05, "dielectric_dependent_pbe0_with_vibrations": 5.764}, "cations": {"Ga": {"anions_around": 4.5, "median_bond_angstrom": 1.9}, "Hf": {"anions_around": 6.219, "median_bond_angstrom": 2.112}}, "largest_force_left_ev_angstrom": 0.297, "structure_from_learned_potential": {"lattice_angstrom": [[11.527, 0.0, 0.0], [0.0, 11.527, 0.0], [0.0, 0.0, 11.527]], "sites_fractional": [["Ga", 0.5868, 0.0878, 0.5806], ["O", 0.5188, 0.329, 0.2037], ["O", 0.2449, 0.7788, 0.8843], ["O", 0.8318, 0.2102, 0.994], ["O", 0.7316, 0.0014, 0.4602], ["O", 0.4676, 0.1693, 0.6717], ["Hf", 0.556, 0.8055, 0.1222], ["Ga", 0.2798, 0.0556, 0.2609], ["O", 0.7553, 0.1476, 0.2039], ["Hf", 0.9677, 0.803, 0.0573], ["O", 0.5195, 0.0258, 0.8169], ["O", 0.9703, 0.1172, 0.804], ["Hf", 0.1404, 0.3093, 0.2092], ["Hf", 0.1811, 0.3604, 0.4801], ["O", 0.7876, 0.7993, 0.3779], ["O", 0.9234, 0.805, 0.8653], ["O", 0.4356, 0.5817, 0.2286], ["Hf", 0.5648, 0.2001, 0.8459], ["O", 0.1832, 0.5774, 0.8122], ["O", 0.2501, 0.9306, 0.3502], ["Hf", 0.6262, 0.8632, 0.4189], ["Ga", 0.0041, 0.1393, 0.5021], ["O", 0.8736, 0.9458, 0.0752], ["O", 0.3492, 0.0284, 0.113], ["Ga", 0.1363, 0.0683, 0.8102], ["Hf", 0.3785, 0.6652, 0.882], ["O", 0.1594, 0.4908, 0.1655], ["O", 0.8136, 0.3265, 0.3181], ["O", 0.9437, 0.0236, 0.5977], ["O", 0.1328, 0.8769, 0.1079], ["O", 0.4089, 0.7859, 0.0369], ["O", 0.2869, 0.2861, 0.0855], ["O", 0.7641, 0.0026, 0.8705], ["O", 0.4674, 0.3545, 0.8257], ["Hf", 0.2341, 0.8719, 0.5243], ["Hf", 0.4626, 0.2824, 0.3763], ["O", 0.0784, 0.9225, 0.7713], ["O", 0.1233, 0.15, 0.9595], ["O", 0.2892, 0.9867, 0.6301], ["Hf", 0.8986, 0.4401, 0.4388], ["Hf", 0.2772, 0.5549, 0.2851], ["O", 0.4114, 0.1466, 0.2813], ["Hf", 0.776, 0.1567, 0.3798], ["O", 0.6609, 0.7638, 0.9756], ["O", 0.5893, 0.7057, 0.4824], ["O", 0.2748, 0.001, 0.8732], ["Hf", 0.8025, 0.2786, 0.6778], ["Ga", 0.2825, 0.627, 0.593], ["O", 0.049, 0.3529, 0.3575], ["O", 0.3211, 0.5578, 0.0017], ["Ga", 0.2564, 0.2413, 0.9308], ["Hf", 0.7152, 0.6021, 0.9973], ["Hf", 0.3805, 0.3286, 0.6723], ["Hf", 0.5154, 0.7573, 0.6432], ["O", 0.5445, 0.5712, 0.9221], ["Hf", 0.8149, 0.3108, 0.1438], ["O", 0.5322, 0.4444, 0.3967], ["O", 0.7444, 0.3962, 0.5699], ["Hf", 0.4442, 0.1936, 0.1051], ["Hf", 0.6229, 0.8926, 0.8616], ["Hf", 0.7508, 0.0563, 0.0448], ["O", 0.0267, 0.4362, 0.5621], ["Hf", 0.0904, 0.7387, 0.8002], ["O", 0.6292, 0.6148, 0.6728], ["O", 0.9705, 0.7856, 0.2351], ["O", 0.6958, 0.1412, 0.6866], ["O", 0.6486, 0.6614, 0.1736], ["O", 0.1689, 0.737, 0.633], ["O", 0.5401, 0.931, 0.5632], ["O", 0.3514, 0.2862, 0.5066], ["O", 0.1544, 0.1468, 0.247], ["O", 0.1223, 0.3776, 0.9026], ["O", 0.5165, 0.4315, 0.6235], ["O", 0.9379, 0.3448, 0.7765], ["O", 0.258, 0.5371, 0.4643], ["O", 0.1393, 0.2, 0.53], ["Hf", 0.8126, 0.6722, 0.6949], ["O", 0.7155, 0.4487, 0.1023], ["O", 0.2284, 0.4154, 0.6551], ["Hf", 0.9062, 0.9046, 0.4703], ["Hf", 0.9859, 0.2504, 0.9235], ["O", 0.2518, 0.196, 0.7673], ["O", 0.6002, 0.1869, 0.4457], ["O", 0.2764, 0.3649, 0.3181], ["O", 0.9459, 0.5606, 0.3298], ["O", 0.9848, 0.3255, 0.1024], ["O", 0.0673, 0.6738, 0.9792], ["O", 0.7204, 0.5408, 0.347], ["O", 0.0684, 0.8585, 0.441], ["O", 0.6887, 0.3314, 0.8077], ["O", 0.8742, 0.2369, 0.5163], ["O", 0.3981, 0.6198, 0.708], ["O", 0.2122, 0.7054, 0.2851], ["O", 0.9767, 0.6082, 0.7368], ["Hf", 0.1594, 0.5294, 0.9959], ["Hf", 0.2768, 0.9022, 0.0132], ["O", 0.5468, 0.8822, 0.2742], ["O", 0.6922, 0.8176, 0.7211], ["O", 0.8927, 0.819, 0.6271], ["O", 0.6069, 0.956, 0.0471], ["Hf", 0.5934, 0.4773, 0.7834], ["O", 0.407, 0.1809, 0.9337], ["Hf", 0.902, 0.9511, 0.7587], ["Hf", 0.0718, 0.4606, 0.7318], ["Hf", 0.5823, 0.4968, 0.235], ["Ga", 0.1227, 0.8317, 0.2804], ["O", 0.7625, 0.5612, 0.8379], ["O", 0.3686, 0.7617, 0.5345], ["O", 0.4782, 0.8014, 0.808], ["O", 0.8568, 0.664, 0.0877], ["Ga", 0.3682, 0.0548, 0.7508], ["O", 0.8175, 0.5919, 0.5443], ["O", 0.6053, 0.1865, 0.0161], ["Hf", 0.8341, 0.6673, 0.2669], ["Hf", 0.641, 0.5301, 0.5113], ["O", 0.93, 0.0642, 0.3765]]}, "structure_after_r2scan": {"lattice_angstrom": [[11.458, 0.185, -0.09], [0.185, 11.302, 0.058], [-0.09, 0.058, 11.66]], "sites_fractional": [["Ga", 0.5949, 0.0848, 0.5792], ["O", 0.5097, 0.3364, 0.2066], ["O", 0.2416, 0.7843, 0.8783], ["O", 0.8317, 0.2062, 0.0063], ["O", 0.7389, 0.9924, 0.4541], ["O", 0.4848, 0.1739, 0.6676], ["Hf", 0.5412, 0.7845, 0.1406], ["Ga", 0.2721, 0.0562, 0.2644], ["O", 0.7657, 0.1408, 0.2129], ["Hf", 0.9651, 0.7973, 0.0445], ["O", 0.4986, 0.0278, 0.8218], ["O", 0.9115, 0.127, 0.793], ["Hf", 0.1385, 0.3191, 0.2097], ["Hf", 0.1906, 0.3728, 0.4732], ["O", 0.7908, 0.789, 0.382], ["O", 0.9065, 0.7727, 0.8591], ["O", 0.4527, 0.6071, 0.2232], ["Hf", 0.5672, 0.1905, 0.8617], ["O", 0.1952, 0.5742, 0.8185], ["O", 0.2166, 0.9416, 0.3593], ["Hf", 0.6293, 0.8568, 0.4205], ["Ga", 0.0364, 0.1291, 0.4759], ["O", 0.8677, 0.9452, 0.0046], ["O", 0.3385, 0.0286, 0.1183], ["Ga", 0.1437, 0.0319, 0.7868], ["Hf", 0.3742, 0.66, 0.8753], ["O", 0.16, 0.503, 0.1661], ["O", 0.8242, 0.3219, 0.323], ["O", 0.0416, 0.9899, 0.5665], ["O", 0.1188, 0.8842, 0.0926], ["O", 0.4116, 0.7927, 0.0242], ["O", 0.2676, 0.2881, 0.0779], ["O", 0.7044, 0.0422, 0.884], ["O", 0.4821, 0.3579, 0.8255], ["Hf", 0.1916, 0.8853, 0.5306], ["Hf", 0.4647, 0.2862, 0.3758], ["O", 0.041, 0.9184, 0.8052], ["O", 0.1114, 0.1455, 0.9052], ["O", 0.2482, 0.0007, 0.66], ["Hf", 0.9038, 0.4414, 0.4423], ["Hf", 0.2872, 0.5698, 0.272], ["O", 0.4032, 0.1476, 0.2874], ["Hf", 0.785, 0.1541, 0.3878], ["O", 0.6451, 0.7526, 0.9934], ["O", 0.579, 0.7024, 0.4856], ["O", 0.279, 0.0119, 0.8779], ["Hf", 0.8189, 0.249, 0.6766], ["Ga", 0.2705, 0.6308, 0.586], ["O", 0.0522, 0.3596, 0.3558], ["O", 0.3269, 0.5617, 0.0084], ["Ga", 0.2476, 0.239, 0.9192], ["Hf", 0.7171, 0.5945, 0.0026], ["Hf", 0.3942, 0.3437, 0.6728], ["Hf", 0.4958, 0.7586, 0.6351], ["O", 0.5492, 0.5642, 0.917], ["Hf", 0.8271, 0.3055, 0.1506], ["O", 0.5399, 0.4469, 0.4008], ["O", 0.762, 0.3842, 0.5645], ["Hf", 0.4318, 0.1991, 0.1124], ["Hf", 0.5946, 0.8905, 0.8888], ["Hf", 0.7372, 0.0571, 0.0581], ["O", 0.0362, 0.4337, 0.5615], ["Hf", 0.0849, 0.734, 0.8031], ["O", 0.6356, 0.6279, 0.6837], ["O", 0.9582, 0.7991, 0.2195], ["O", 0.7302, 0.0993, 0.6605], ["O", 0.6636, 0.6568, 0.1861], ["O", 0.1531, 0.74, 0.6373], ["O", 0.5447, 0.9276, 0.5648], ["O", 0.3641, 0.3045, 0.5087], ["O", 0.1443, 0.1513, 0.2436], ["O", 0.1224, 0.3738, 0.8984], ["O", 0.5372, 0.4385, 0.6273], ["O", 0.9446, 0.3472, 0.7668], ["O", 0.2559, 0.5599, 0.4445], ["O", 0.1657, 0.2039, 0.5037], ["Hf", 0.8142, 0.68, 0.7143], ["O", 0.7172, 0.442, 0.1114], ["O", 0.2412, 0.4446, 0.641], ["Hf", 0.9093, 0.8963, 0.4771], ["Hf", 0.9717, 0.2502, 0.9109], ["O", 0.2791, 0.2278, 0.7583], ["O", 0.6053, 0.1846, 0.4439], ["O", 0.2827, 0.3729, 0.3131], ["O", 0.9553, 0.5688, 0.3398], ["O", 0.9898, 0.331, 0.0959], ["O", 0.0725, 0.6699, 0.9781], ["O", 0.7339, 0.5362, 0.3578], ["O", 0.0569, 0.8109, 0.4288], ["O", 0.6975, 0.3043, 0.7978], ["O", 0.8995, 0.2148, 0.5193], ["O", 0.3908, 0.6211, 0.6987], ["O", 0.2265, 0.7256, 0.2465], ["O", 0.9825, 0.6013, 0.7365], ["Hf", 0.1678, 0.5209, 0.9959], ["Hf", 0.2693, 0.9048, 0.011], ["O", 0.5366, 0.8742, 0.2839], ["O", 0.7092, 0.8385, 0.7741], ["O", 0.8736, 0.8419, 0.6375], ["O", 0.6059, 0.9442, 0.0729], ["Hf", 0.6131, 0.4703, 0.7857], ["O", 0.4052, 0.1935, 0.9425], ["Hf", 0.853, 0.9508, 0.7974], ["Hf", 0.0819, 0.457, 0.7289], ["Hf", 0.5923, 0.4966, 0.2454], ["Ga", 0.1105, 0.8322, 0.2744], ["O", 0.7721, 0.5489, 0.8484], ["O", 0.3461, 0.7828, 0.5409], ["O", 0.4762, 0.7958, 0.802], ["O", 0.8618, 0.6553, 0.0853], ["Ga", 0.3641, 0.0763, 0.7441], ["O", 0.8208, 0.5966, 0.5616], ["O", 0.5976, 0.1852, 0.0357], ["Hf", 0.8396, 0.6673, 0.2654], ["Hf", 0.655, 0.5302, 0.5221], ["O", 0.936, 0.0495, 0.3741]]}, "run_times": ["r²SCAN and HSE06 on the channel's crystal in our DFT code (8 atoms): 322 s on 16 vCPUs (Intel Xeon).", "melt, quench and vibrations of the glass with PET-MAD, 6 runs (116 atoms): 2,748 to 3,529 s each on 4 vCPUs (AMD EPYC).", "r²SCAN relaxation of the glass in our DFT code, 6 runs (116 atoms): 183 to 1,103 s each on 16 vCPUs (AMD EPYC).", "levels of the glass in our DFT code, once with HSE06 and twice with dielectric-dependent PBE0, 6 runs (116 atoms): 951 to 1,694 s each on 16 vCPUs (AMD EPYC).", "melt and quench of the insulator on the channel with PET-MAD, 10 runs (245 atoms): 1,240 to 1,692 s each on 16 vCPUs (AMD EPYC).", "r²SCAN relaxation of the stack in our DFT code, 10 runs (245 atoms): 242 to 1,433 s each on 16 vCPUs (AMD EPYC, Intel Xeon)."]}